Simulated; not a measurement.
{"formula": "ZrSi2", "space_group": "Cmcm", "property": "dilute substitutional solute", "of": {"solute": "Ta"}, "method": {"name": "r²SCAN supercell, relaxed in a fixed cell and corrected for its strain", "program": "dft", "known_error": "In pure non-magnetic metals, plain r²SCAN missed 22 measured heats of solution by 0.13 eV on average and up to 0.5, 32 changes of volume by 0.6 Å³ and up to 3.8, with transition metals' the worst, and 18 bindings with a vacancy by 0.07 eV and up to 0.2, and all three heats at saturation were 0.3 to 0.7 eV too high; no compound was checked."}, "notes": ["One atom of Ta took the place of one of Zr or Si in a supercell of 54 atoms that repeats every 9.3 Å, and the atoms were relaxed in the fixed cell. Each of three unlike sites was calculated.", "No site between the atoms was calculated. Each relaxation kept its starting symmetry, so a lower form with less would have been missed. Zero-point motion and the entropy of vibrations are left out.", "An element's sites are numbered in the order in which the structure lists them."], "structure": {"cell": {"a": 3.687, "b": 14.87, "c": 3.666}, "sites": [["Zr", "4c", 0, 0.1059, 0.25], ["Si", "4c", 0, 0.4483, 0.25], ["Si", "4c", 0, 0.7497, 0.25]], "relaxed_in": "r²SCAN", "starting_structure": "a measured one from the Crystallography Open Database"}, "values": {"replaces": "Zr", "heat_of_solution_from_its_element_eV": -0.61, "chemical_potential_of_the_replaced_atom_for_that_heat_from_its_element_eV": -1.97, "heat_of_solution_at_saturation_eV": 0.77, "change_of_volume_Å3_per_solute_atom": -5.9}, "ground_state": {"method": "r²SCAN", "program": "dft", "energy_above_hull_meV_per_atom": 0, "magnetic_order": "none"}, "notes_on_the_results": {"notes": ["Its heat of solution on Zr is −0.61 eV, counted from bcc Ta (space group Im-3m), so dissolving it gives off heat. That is for the growth of the host that favours the solute most, with a chemical potential, counted from the element at 0 K, of −1.97 eV for Zr, in equilibrium with elemental Si. It would be 1.56 eV on Si1 and 2.82 eV on Si2, in the growth that favours each. At saturation the heat on Zr is 0.77 eV, with chemical potentials, counted from the elements at 0 K, of −1.36 eV for Ta and −1.95 eV for Zr, in equilibrium with solid TaSi₂ from the Materials Project. The higher that is, the less dissolves.", "Relaxing moves the nearest atoms: 10 Si by 0.04 Å inwards on average. By the cell's stress and the host's bulk modulus, each atom of Ta would shrink the crystal by 5.9 Å³, or 35% of a mean atom's volume. For the fixed cell's strain, 0.01 eV has been taken off its energy there. The Ta has next to no moment."]}, "run_times": {"this_property": ["Choice of a supercell: 2 s on 16 vCPUs (Intel Xeon).", "r²SCAN single point, 3 runs (6 atoms, 1,728 k-points): 17 to 21 s each on 4 vCPUs (AMD EPYC), summing to 55 s.", "r²SCAN single point, 6 runs (54 atoms): from 29 s (16 k-points, spin-polarised) to 1.7 min (192 k-points) on 16 vCPUs (AMD EPYC), summing to 6.6 min.", "r²SCAN relaxation in a fixed cell, 6 runs (54 atoms, 16 k-points): from 22 s (5 steps) to 41 s (8 steps) on 16 vCPUs (AMD EPYC), summing to 2.7 min.", "Together these used 2.6 vCPU-hours.", "Its runs, timed or not, include those on the perfect crystal, but not any shared ones behind its elements' energies and its competing phases."]}}